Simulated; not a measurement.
{"formula": "Ag3VO4", "space_group": "I-42m", "property": "band gap under pressure", "method": {"name": "r²SCAN, from cells of slightly less and more volume with the shape and atoms relaxed, at 0 K", "program": "dft", "known_error": "In our tests of r²SCAN on nine mostly stiff crystals without moments, the gap's dE/d ln V was on average 1.0 eV from the measured one and its dE/dP 7 meV per GPa, though a soft crystal's error per GPa can be many times that."}, "notes": ["The remaining notes are on the crystal's structure and ground state.", "A real form can lie above another if it is made at high pressure or temperature. DFT can also misrank two forms, as r²SCAN puts rutile above anatase, and hcp Co above bcc.", "r²SCAN puts Cu's and Ag's filled d levels too high, so such a compound's gap is typically 0.8 to 1.5 eV too narrow, and can close."], "caution": "Some of these results are doubtful; see the notes after them.", "structure": {"cell": {"a": 4.975, "c": 9.804}, "sites": [["Ag", "2a", 0, 0, 0], ["Ag", "4d", 0, 0.5, 0.25], ["V", "2b", 0, 0, 0.5], ["O", "8i", 0.2003, 0.2003, 0.3988]], "relaxed_in": "r²SCAN", "starting_structure": "a measured one from the Crystallography Open Database"}, "values": {"gap_slope_with_pressure_meV_per_GPa": -16.5, "gap_slope_with_log_volume_eV": 1.4, "least_direct_gap_slope_with_log_volume_eV": 1.71, "hydrostatic_bulk_modulus_GPa": 84.9}, "ground_state": {"method": "r²SCAN", "program": "dft", "energy_above_hull_meV_per_atom": 37, "band_gap_eV": 0.86, "magnetic_order": "none"}, "notes_on_the_results": {"notes": ["With 2% less and more volume (steps of 0.02 in ln V), and the shape and atoms relaxed, the pressure changes by +1.80 and −1.60 GPa, which is a bulk modulus of 84.9 GPa. Each 1% of volume changes a by 0.33% and c by 0.35%.", "The r²SCAN gap changes by −29 meV when squeezed and by +28 meV when stretched, so dE/d ln V is 1.40 eV and dE/dP is −16.5 meV per GPa.", "The least direct gap changes by −35 meV when squeezed and by +34 meV when stretched, so its dE/d ln V is 1.71 eV and its dE/dP is −20.2 meV per GPa.", "Its elastic constants didn't settle whether the structure is mechanically stable, and these results are for it with its symmetry kept.", "The remaining notes are on the crystal's structure and ground state.", "The crystal lies 37 meV per atom above another structure of this formula, a measured one (COD 4001677) in space group C2/c."]}, "run_times": {"this_property": ["r²SCAN relaxation in a fixed cell, 5 runs (8 atoms, 400 k-points): from 21 s (1 step) to 46 s (4 steps) on 4 vCPUs (AMD EPYC), summing to 2.9 min.", "r²SCAN single point with band energies, 3 runs (8 atoms, 200 k-points): from 16 s to 19 s (both of those: bands at 42 k-points) on 4 vCPUs (AMD EPYC), summing to 51 s.", "Together these used 15 vCPU-minutes."]}}